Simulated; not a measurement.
{"formula": "SrCu2Ga3", "space_group": "P6/mmm", "property": "relaxed structure and formation energy", "method": {"name": "r²SCAN", "program": "dft", "known_error": "On alloys and other crystals with few anions or none in our tests, it missed measured formation enthalpies by 0.05 eV per atom and volumes by 1.5% on average. Its competing phases and elements may have used any of our builds. Put on one zero, their energies agreed within 0.13 meV per atom in nine of ten, but about one magnetic run in fifty ended in another state."}, "notes": ["A learned potential took the relaxation's first steps, and DFT finished it. No distortion of lower symmetry was looked for, except any that an order of spins or orbitals brings, so the crystal may be unstable against one.", "The hull is built from a list of measured and predicted phases of these elements, in the same method. Most of those were relaxed by a learned potential and then loosely by DFT, which in a few left the potential's cell as it was.", "In our tests the cohesive energies of 22 transition metals missed by 0.4 eV per atom on average, and a compound carries its elements' errors in proportion.", "The states at the Fermi level are averaged over about 0.1 eV.", "The formation energy is relative to fcc Sr (ferromagnetic in r²SCAN, unlike the real metal; the moments lower that metal by about 8 meV per Sr atom), fcc Cu and α-Ga."], "values": {"formation_energy_eV_per_atom": -0.327, "energy_above_hull_meV_per_atom": 43, "cohesive_energy_eV_per_atom": 3.34, "band_gap_eV": 0.0, "states_at_fermi_level_per_eV_per_atom": 0.26, "unenhanced_sommerfeld_coefficient_mJ_per_K2_per_mol_of_atoms": 0.62, "density_g_per_cm3": 6.69, "volume_Å3_per_atom": 17.53, "magnetic_order": "none", "dimensions_of_bonding": 3, "is_polar": false, "nearest_neighbours_Å": {"Cu–Ga": 2.58, "Sr–Cu": 3.15}, "neighbours": {"Sr": "6 Cu at 3.15 Å, 12 Ga at 3.41 Å and 2 Sr at 4.08 Å", "Cu": "6 Ga at 2.58 Å, 3 Cu at 3.15 Å and 3 Sr at 3.15 Å", "Ga": "4 Cu at 2.58 Å, 4 Ga at 2.73 Å and 4 Sr at 3.41 Å [icosahedron]"}, "lowest_mixture_of_other_formulas": [{"formula": "SrCu9Ga4", "space_group": "I4/mcm", "share_of_atoms": 0.518, "formation_energy_eV_per_atom": -0.21, "structure_is_from": "Alexandria"}, {"formula": "SrGa2", "space_group": "P6/mmm", "share_of_atoms": 0.25, "formation_energy_eV_per_atom": -0.602, "structure_is_from": "the Materials Project"}, {"formula": "SrGa4", "space_group": "I4/mmm", "share_of_atoms": 0.232, "formation_energy_eV_per_atom": -0.479, "structure_is_from": "the Materials Project"}], "energy_above_that_mixture_meV_per_atom": 43}, "structure": {"cell": {"a": 5.452, "c": 4.085}, "sites": [["Sr", "1a", 0, 0, 0], ["Cu", "2c", "1/3", "2/3", 0], ["Ga", "3g", 0.5, 0, 0.5]], "relaxed_in": "r²SCAN", "before_relaxation": {"source": "a calculated one from the Alexandria database", "space_group": "P6/mmm", "cell": {"a": 5.498, "c": 4.15}, "sites": [["Sr", "1a", 0, 0, 0], ["Cu", "2c", "1/3", "2/3", 0], ["Ga", "3g", 0.5, 0, 0.5]]}}, "notes_on_the_results": {"notes": ["Another structure of this formula, one from OQMD in space group Cmcm, lies 43 meV per atom below the crystal. That structure has a formation energy of −0.370 eV per atom and 17.9 Å³ per atom, and is listed with 12 atoms in its primitive cell. On its own mesh of k-points, that structure's gap is zero in r²SCAN.", "No lower state came from starting with parallel spins."]}, "run_times": {"relaxation_and_ground_state": ["The learned potential PET-MAD, first guess at the structure, which DFT may not use (6 atoms): 12 s on 4 vCPUs (Intel Xeon).", "r²SCAN single point, 5 runs (6 atoms): from 6 s (441 k-points, light settings) to 10 s (150 k-points, spin-polarised) on 4 vCPUs, summing to 40 s.", "r²SCAN relaxation, 2 runs (6 atoms, 4 steps): 12 s (441 k-points) and 18 s (972 k-points) on 4 vCPUs (Intel Xeon).", "r²SCAN single point with band energies (6 atoms, 490 k-points, bands at 171 k-points): 11 s on 4 vCPUs (Intel Xeon).", "Together these used 6.2 vCPU-minutes."]}}